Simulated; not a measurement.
{"formula": "Na2AgRhBr6", "space_group": "R3", "property": "refractive index and optical absorption", "method": {"name": "r²SCAN+rVV10 by independent particles, moved to HSE06's gap, without excitons, local fields, phonons or spin–orbit coupling", "program": "dft", "known_error": "In our tests on 54 crystals with direct gaps over 1.2 eV, it missed the refractive index measured below the gap by 3% on average, while Abbe numbers were about a quarter too high, and absorption near the edge was often only half the measured."}, "notes": ["The onsets share the error of HSE06's gap. In our tests on 13 compounds of Ru, Rh or Os without moments, to which it gave under 2.3 eV, HSE06's gap was always wider than the measured one, by 0.35 eV on average.", "Coordinates of k are in the reciprocal axes of the conventional cell.", "The remaining notes are on the crystal's structure and ground state.", "r²SCAN+rVV10 puts Cu's and Ag's filled d levels too high, so such a compound's gap is typically 1 to 2 eV too narrow, and can close."], "values": {"refractive_index_at_long_wavelengths": 2.26, "electronic_permittivity": 5.09, "refractive_index_at_589_nm": 2.53, "refractive_index_at_589_nm_by_polarisation": {"across c": 2.51, "along c": 2.57}, "birefringence_at_long_wavelengths": 0.035, "birefringence_at_589_nm": 0.062, "abbe_number": null, "onset_of_direct_absorption_at_1_per_μm_eV": 2.64, "onset_above_band_gap_eV": 0.33, "onset_of_direct_absorption_at_10_per_μm_eV": 2.84, "direct_absorption_at_589_nm_per_μm": 0, "efficiency_of_an_ideal_solar_cell_0.5_μm_thick_by_direct_absorption_percent": 9.3}, "structure": {"cell": {"a": 7.05, "c": 18.04}, "sites": [["Na", "3a", 0, 0, 0], ["Na", "3a", 0, 0, 0.487], ["Ag", "3a", 0, 0, 0.1982], ["Rh", "3a", 0, 0, 0.691], ["Br", "9b", 0.0212, 0.3979, 0.437], ["Br", "9b", 0.0612, 0.6968, 0.2761]], "relaxed_in": "r²SCAN+rVV10", "starting_structure": "a calculated one from the Alexandria database"}, "ground_state": {"method": "r²SCAN+rVV10", "program": "dft", "energy_above_hull_meV_per_atom": 53, "magnetic_order": "none"}, "notes_on_the_results": {"notes": ["Every transition is moved up by 1.06 eV, which makes the least direct gap 2.44 eV, as in HSE06. The band gap in HSE06 is 2.32 eV, and without phonons nothing is absorbed between the two.", "The transition across r²SCAN+rVV10's least direct gap, at the zone-boundary point k = (0, 0.5, 1), is forbidden or nearly so: its Kane energy 2|p|²/m is under 0.01 eV. The first transition at that point whose mean Kane energy is 1 eV or more lies 2.89 eV higher.", "The polarisations' onsets lie close together: their spread, from where one reaches 1 per μm to where all do, is 0.03 eV.", "Up to 9 eV, the mean ε₂, smoothed by 0.1 eV, has peaks of 9.4 at 3.2 eV, 3.3 at 4.4 eV, 3.1 at 4.9 eV and 2.6 at 6.6 eV.", "The mean index rises by 0.3963 from 656 to 486 nm, for an Abbe number of 3.9, which doesn't count, since the crystal absorbs at or near those wavelengths.", "Sunlight (AM1.5G) offers 8.7 mA/cm² above the band gap of 2.32 eV, of which a film 500 nm thick on a mirror, with no reflection at its front, absorbs 5.0 by direct transitions. With only the radiative loss of a perfect absorber with that gap, a film's efficiency would be 9.3%."]}, "run_times": {"this_property": ["HSE06 single point (10 atoms, 4×4×4 k-mesh): 29 s on 16 vCPUs (Intel Xeon).", "r²SCAN+rVV10 single point with independent-particle optics (10 atoms, 4×4×4 k-mesh, 101 bands, k·p interpolation between the k-points): 53 s on 4 vCPUs (Intel Xeon).", "r²SCAN+rVV10 single point with independent-particle optics (10 atoms, 4×4×4 k-mesh, 1 k-point for the optics, 21 empty bands): 48 s on 4 vCPUs (Intel Xeon).", "Together these used 14 vCPU-minutes."]}}